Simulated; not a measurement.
{"formula": "La2NiPt3Zn4", "space_group": "P-4m2", "property": "orbital make-up of the electronic states", "method": {"name": "r²SCAN, with Löwdin's projections of the states", "program": "our DFT code", "known_error": "In our tests on 61 crystals, our DFT code and VASP agreed within 0.05 eV on a centre and 1 point on a share nine times in ten, but another choice of orbitals often changes a share by 10 to 60% of itself, and typically moves a centre by 0.1 eV, or by 0.3 for an early metal's d and 0.7 for a metal's p."}, "notes": ["Our DFT code projects the states on free atoms' orbitals, made orthogonal by Löwdin's method, and our own script averages over energy, so counts and shares are approximate.", "A shell's centre is the mean energy of the middle 80% of its filled states, over all its element's atoms, and its marks are the means around their 10% and 90% points. Its count includes its share of the bonds, so a formally empty shell has one too.", "In our tests against measurement (in arXiv:1505.05245 and arXiv:2007.11150), r²SCAN put the d states of Zn and Cd 1.6 to 3.2 eV too high.", "Energies are from the Fermi level, and states are counted down to −12 eV, or −17 for La 5d and Zn 3d. A shell may have gaps between its marks, so its centre is a mean and needn't be a level. Weight in a distant band can pull a mark far out, and the centre too.", "Densities of states are of both spins, and are converged to about 5%, except beside narrow peaks and in dips. Those at the Fermi level are averaged over about 0.1 eV, so beside a steep edge they take in its tail.", "The d shell of La is wide enough to take in part of the neighbours' states, so its weight in the filled states and at the Fermi level can be too high.", "The f shell of La is empty in the free atom, so its count is mixed in from other states, and its weight in the filled states and at the Fermi level depends much on the projection.", "These states are calculated without spin–orbit coupling, which would split Pt 5d."], "caution": "Some of these results are doubtful; see the notes after them.", "values": {"filled_shells": {"La 5d": {"electrons_per_atom": 2.3, "centre_eV": -2.88, "lower_mark_eV": -6.3, "upper_mark_eV": -0.3}, "La 4f": {"electrons_per_atom": 0.2, "centre_eV": -2.2, "lower_mark_eV": -4.9, "upper_mark_eV": -0.3}, "Ni 3d": {"electrons_per_atom": 9.0, "centre_eV": -1.56, "lower_mark_eV": -2.7, "upper_mark_eV": -1.0}, "Pt 5d": {"electrons_per_atom": 9.2, "centre_eV": -3.44, "lower_mark_eV": -5.3, "upper_mark_eV": -2.3}, "Zn 3d": {"electrons_per_atom": 10.0, "centre_eV": -7.39, "lower_mark_eV": -7.7, "upper_mark_eV": -6.8}}, "states_at_the_fermi_level_per_eV_per_atom": 0.42, "mean_states_per_eV_per_atom_in_ranges_from_the_fermi_level": {"−1.5 to 0 eV": 0.62, "−0.3 to 0 eV": 0.42, "0 to 0.3 eV": 0.51, "0 to 1.5 eV": 0.65}, "shares_at_the_fermi_level_percent": {"La 5d": 33, "Pt 5d": 13, "Ni 3d": 8, "La 4f": 4, "Zn 3d": 1, "the rest": 41}, "states_at_the_fermi_level_per_eV_per_atom_of_its_element": {"La 5d": 0.71, "La 4f": 0.091, "Ni 3d": 0.35, "Pt 5d": 0.18, "Zn 3d": 0.009}}, "structure": {"cell": {"a": 4.158, "c": 10.838}, "sites": [["La", "2g", 0, 0.5, 0.2426], ["Ni", "1a", 0, 0, 0], ["Pt", "1b", 0.5, 0.5, 0], ["Pt", "2g", 0, 0.5, 0.6416], ["Zn", "1c", 0.5, 0.5, 0.5], ["Zn", "1d", 0, 0, 0.5], ["Zn", "2g", 0, 0.5, 0.8765]], "relaxed_in": "r²SCAN", "starting_structure": "a calculated one from the Alexandria database"}, "ground_state": {"method": "r²SCAN", "program": "our DFT code", "energy_above_hull_meV_per_atom": 55, "magnetic_order": "none"}, "notes_on_the_results": {"notes": ["Within 1.5 eV of the Fermi level the density of states, per eV and atom and averaged over about 0.1 eV, is highest (1.65) at the lower end of that range. Within 1.5 eV of the Fermi level it is lowest (0.26) at −0.75 eV.", "The rest of the states lies in shells that aren't named, such as most elements' outer s, or in no orbital, as between the atoms. At the Fermi level it is so large that the named shells are a poor description. Most metals' empty p shells aren't projected on, so their neighbours' counts and shares take in part of that weight."]}, "run_times": {"this_property": ["Our DFT code, r²SCAN single point with density of states (10 atoms, 324 k-points, 1,536-point k-mesh for the density of states): 49 s on 16 vCPUs (Intel Xeon)."]}}